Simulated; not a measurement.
{"formula": "C10H10Cl2", "space_group": "P2_1", "property": "relaxed structure and formation energy", "method": {"name": "r²SCAN+rVV10", "program": "dft", "known_error": "On molecular and organic crystals with hydrogen in our tests, none with a Hubbard U, it put 14 formation energies 0.1 eV per atom below their measured enthalpies, and made volumes 5% too small, on average. Its competing phases and elements may have used any of our builds. Put on one zero, their energies agreed within 0.13 meV per atom in nine of ten, but about one magnetic run in fifty ended in another state."}, "notes": ["A learned potential took the relaxation's first steps, and DFT finished it. No distortion of lower symmetry was looked for, except any that an order of spins or orbitals brings, so the crystal may be unstable against one.", "The hull is built from a list of measured and predicted phases of these elements, in the same method. Most of those were relaxed by a learned potential and then loosely by DFT, which in a few left the potential's cell as it was.", "The formation energy leaves out zero-point energy, which matters with so much hydrogen.", "The cohesive energy is relative to free atoms, and not to free molecules.", "An organic compound can lie far above the hull and still keep, since its bonds change only over high barriers.", "The groups are judged by their atoms' distances, and leave out bonds to metals.", "A label such as C1 counts that element's sites, in the structure's order.", "The formation energy is relative to graphite, H₂ molecules and Cl₂ molecules.", "Our list of phases has no other structure of this formula, so none was compared.", "In a crystal of molecules, the gap in r²SCAN+rVV10 was typically 35 to 45% narrower than by G₀W₀ in our tests."], "structure": {"cell": {"a": 7.267, "b": 7.596, "c": 8.024, "beta": 101.48}, "sites": [["C", "2a", 0.0016, 0, 0.0685], ["C", "2a", 0.0402, 0.5593, 0.762], ["C", "2a", 0.1311, 0.0461, 0.3795], ["C", "2a", 0.1804, 0.076, 0.0323], ["C", "2a", 0.212, 0.0755, 0.8662], ["C", "2a", 0.2956, 0.1517, 0.342], ["C", "2a", 0.3207, 0.1431, 0.1619], ["C", "2a", 0.3776, 0.1403, 0.8291], ["C", "2a", 0.4878, 0.2069, 0.124], ["C", "2a", 0.4832, 0.7064, 0.0413], ["H", "2a", 0.0123, 0.8561, 0.0688], ["H", "2a", 0.0819, 0.6983, 0.7682], ["H", "2a", 0.1162, 0.5314, 0.0349], ["H", "2a", 0.0999, 0.0838, 0.5016], ["H", "2a", 0.1025, 0.0238, 0.766], ["H", "2a", 0.156, 0.4839, 0.7297], ["H", "2a", 0.3546, 0.7585, 0.0704], ["H", "2a", 0.4002, 0.1394, 0.6997], ["H", "2a", 0.4254, 0.1191, 0.4303], ["H", "2a", 0.4064, 0.76, 0.7737], ["Cl", "2a", 0.21, 0.8175, 0.4077], ["Cl", "2a", 0.2528, 0.3831, 0.3971]], "relaxed_in": "r²SCAN+rVV10", "before_relaxation": {"source": "a measured one from the Crystallography Open Database", "space_group": "P2_1", "cell": {"a": 7.419, "b": 7.671, "c": 8.148, "beta": 101.3}, "sites": [["C", "2a", 0.0045, 0, 0.0732], ["C", "2a", 0.0353, 0.5553, 0.7586], ["C", "2a", 0.1329, 0.04, 0.3797], ["C", "2a", 0.1815, 0.0754, 0.0378], ["C", "2a", 0.2124, 0.0766, 0.8747], ["C", "2a", 0.2937, 0.1468, 0.3436], ["C", "2a", 0.3179, 0.1401, 0.1654], ["C", "2a", 0.3735, 0.1409, 0.8381], ["C", "2a", 0.4824, 0.2031, 0.1286], ["C", "2a", 0.4907, 0.7037, 0.0344], ["H", "2a", 0.0115, 0.8712, 0.0698], ["H", "2a", 0.0787, 0.6776, 0.7658], ["H", "2a", 0.0987, 0.5373, 0.0162], ["H", "2a", 0.1016, 0.0798, 0.4876], ["H", "2a", 0.1205, 0.0323, 0.7868], ["H", "2a", 0.1347, 0.4815, 0.7311], ["H", "2a", 0.379, 0.7473, 0.059], ["H", "2a", 0.3912, 0.142, 0.7258], ["H", "2a", 0.4094, 0.1056, 0.4181], ["H", "2a", 0.424, 0.7457, 0.7839], ["Cl", "2a", 0.2112, 0.8146, 0.4011], ["Cl", "2a", 0.2497, 0.3728, 0.3976]]}}, "values": {"formation_energy_eV_per_atom": -0.121, "energy_above_hull_meV_per_atom": 111, "cohesive_energy_eV_per_atom": 4.81, "band_gap_eV": 3.84, "gap_is_direct": false, "least_direct_gap_eV": 4.01, "density_g_per_cm3": 1.54, "volume_Å3_per_atom": 9.86, "magnetic_order": "none", "covalent_groups_of_non_metals_per_formula_unit": {"C10H10Cl2": 1}, "dimensions_of_bonding": 0, "is_polar": true, "nearest_neighbours_Å": {"C–H": 1.08, "C–C": 1.38, "C–Cl": 1.83}, "neighbours": {"C1 and C2": "2 H at 1.09 to 1.10 Å (105 to 107° apart) and 2 C at 1.50 to 1.52 Å (C–C–C 112 to 113°)", "C3 and C6": "1 H at 1.09 Å, 2 C at 1.49 to 1.52 Å (C–C–C 112 to 115°) and 1 Cl at 1.83 to 1.85 Å", "C4 and C7": "3 C at 1.40 to 1.50 Å", "C5, C8, C9 and C10": "1 H at 1.08 to 1.09 Å and 2 C at 1.38 to 1.40 Å (C–C–C 119 to 121°)", "H1, H2, H3, H4, H5, H6, H7, H8, H9 and H10": "1 C at 1.08 to 1.10 Å", "Cl1 and Cl2": "1 C at 1.83 to 1.85 Å"}, "lowest_mixture_of_other_formulas": [{"formula": "CH4", "space_group": "I-43m", "share_of_atoms": 0.455, "formation_energy_eV_per_atom": -0.258, "structure_is_from": "the Materials Project"}, {"formula": "C", "share_of_atoms": 0.364}, {"formula": "HCl", "space_group": "Cmc2_1", "share_of_atoms": 0.182, "formation_energy_eV_per_atom": -0.632, "structure_is_from": "the Materials Project"}], "energy_above_that_mixture_meV_per_atom": 111}, "measured": ["Measured at 150 K: a = 7.419 Å, b = 7.671 Å, c = 8.148 Å and β = 101.30° (Boyd et al., Organic & biomolecular chemistry, 2014; COD 7153666). The relaxed volume is 4.5% smaller. In the measured cell, the relaxed fractional coordinates put every atom but H within 0.09 Å of its measured place, and every H within 0.24 Å. A measured place of H is often rough, above all where it was found with X-rays, which hardly see H and put it too near the atom that it is bonded to.", "Measured: volume 10.33 Å³/atom (150 K, diffraction)."], "notes_on_the_results": {"notes": ["The strongest bonds, judged by their lengths, form separate C₁₀H₁₀Cl₂ groups, and the shortest contact between those is H–H at 2.17 Å. Between atoms other than H it is Cl–Cl at 3.32 Å.", "No moments survive from a start with parallel spins.", "The band gap is indirect, from Γ to a point near k = (0.22, 0.5, 0.33). The least direct gap lies at a point near k = (0.03, 0.41, 0.44). Here k is in the reciprocal axes of the conventional cell."]}, "run_times": {"relaxation_and_ground_state": ["The learned potential PET-MAD, first guess at the structure, which DFT may not use (44 atoms): 21 s on 4 vCPUs (Intel Xeon).", "r²SCAN+rVV10 single point (44 atoms, 3×3×3 k-mesh, spin-polarised): 15 s on 16 vCPUs (AMD EPYC).", "r²SCAN+rVV10 relaxation, 2 runs (44 atoms): 20 s (90 k-points, 2 steps) and 22 s (3×3×3 k-mesh, 12 steps) on 16 vCPUs (AMD EPYC).", "r²SCAN+rVV10 single point with band energies, 3 runs (44 atoms, 24 k-points): from 14 s (bands at 25 k-points) to 24 s (bands at 73 k-points) on 16 vCPUs (AMD EPYC), summing to 54 s.", "Together these used 31 vCPU-minutes."]}}